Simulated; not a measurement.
{"formula": "Li4CoF7", "space_group": "Imm2", "property": "relaxed structure and formation energy", "method": {"name": "r²SCAN+U (U = 2.3 eV on Co)", "program": "dft", "known_error": "On oxides and halides with a U in our tests, it missed measured formation enthalpies by 0.03 eV per atom and volumes by 1% on average. Its competing phases and elements may have used any of our builds. Put on one zero, their energies agreed within 0.13 meV per atom in nine of ten, but about one magnetic run in fifty ended in another state."}, "notes": ["A learned potential took the relaxation's first steps, and DFT finished it. No distortion of lower symmetry was looked for, except any that an order of spins or orbitals brings, so the crystal may be unstable against one.", "The hull is built from a list of measured and predicted phases of these elements, in the same method. Most of those were relaxed by a learned potential and then loosely by DFT, which in a few left the potential's cell as it was.", "The energies of the metals with a U, and of O₂, F₂ and Cl₂, each have a shift that is fitted to measured formation enthalpies.", "In our tests on fluorides of Cr and Co, the method favoured the metal's higher valence by about 0.2 eV per metal atom, which bears on the energy above the hull.", "A label such as Li1 counts that element's sites, in the structure's order.", "The formation energy is relative to bcc Li, Co's fitted energy and F₂'s fitted energy.", "Our list of phases has no other structure of this formula, so none was compared.", "Its gap is called direct or indirect in the zone of the magnetic cell, which is twice as large as the crystal's primitive cell and folds its bands.", "In our tests on five chlorides and bromides, the gap in r²SCAN with a U was up to 1.5 eV too narrow. We have tested no fluoride, whose gap may be several eV too narrow.", "r²SCAN+U can choose the wrong magnetic order, or give one to a crystal that really has none.", "With a U, an order of the d orbitals can distort a crystal far more than it really does."], "caution": "Some of these results are doubtful; see the notes after them.", "values": {"formation_energy_eV_per_atom": -2.808, "energy_above_hull_meV_per_atom": 42, "band_gap_eV": 2.52, "gap_is_direct": true, "least_direct_gap_eV": 2.52, "density_g_per_cm3": 2.61, "volume_Å3_per_atom": 11.66, "magnetic_order": "antiferromagnetic", "kind_of_order_is_decided_in_this_method": true, "net_moment_μB_per_formula_unit": 0.0, "dimensions_of_bonding": 3, "is_polar": false, "nearest_neighbours_Å": {"Li–F": 1.76, "Co–F": 1.92}, "neighbours": {"Li1 and Li2": "4 F at 1.76 to 1.88 Å [LiF₄ tetrahedron]", "Co": "6 F (4 at 1.92 and 2 at 1.96 Å) [CoF₆ octahedron]", "F1, F2 and F4": "2 Li at 1.84 to 1.88 Å and 1 Co at 1.92 to 1.96 Å", "F3": "4 Li (2 at 1.76 and 2 at 1.77 Å)"}, "shortest_distances_of_other_pairs_Å": {"Li–Li": 2.86, "Li–Co": 3.4}, "lowest_mixture_of_other_formulas": [{"formula": "LiF", "space_group": "Fm-3m", "share_of_atoms": 0.5, "formation_energy_eV_per_atom": -3.182, "structure_is_from": "the Materials Project"}, {"formula": "LiCoF4", "space_group": "P2_1/c", "share_of_atoms": 0.5, "formation_energy_eV_per_atom": -2.517, "structure_is_from": "OQMD"}], "energy_above_that_mixture_meV_per_atom": 42}, "structure": {"cell": {"a": 5.786, "b": 5.844, "c": 8.274}, "sites": [["Li", "4c", 0.253, 0, 0], ["Li", "4d", 0, 0.2507, 0.2543], ["Co", "2a", 0, 0, 0.6278], ["F", "2a", 0, 0, 0.3905], ["F", "2a", 0, 0, 0.8643], ["F", "2b", 0, 0.5, 0.375], ["F", "8e", 0.2317, 0.2361, 0.6273]], "relaxed_in": "r²SCAN+U (U = 2.3 eV on Co)", "before_relaxation": {"source": "a calculated one, made by putting other elements into a structure from the Materials Project or the Crystallography Open Database and relaxing it with the learned potential PET-OMat", "space_group": "F-43m", "cell": {"a": 8.352}, "sites": [["Li", "16e", 0.3731, 0.3731, 0.3731], ["Co", "4a", 0, 0, 0], ["F", "4c", 0.25, 0.25, 0.25], ["F", "24f", 0.2339, 0, 0]]}}, "notes_on_the_results": {"notes": ["The crystal's structure is within 0.1 Å of space group F-43m.", "The crystal's relaxation began in space group F-43m with 12 atoms in the primitive cell, and didn't keep that symmetry.", "Through its 4 F, each Li shares corners with 6 Li (Li–F–Li 104 to 111°) and 3 Co. Through its 6 F, Co shares corners with 12 Li.", "Occupations of the d shells' natural orbitals, out of 1 for each spin, with U = 2.3 eV on Co: Co, majority 1.00 × 3, 0.99 × 2 and minority 1.00, 0.27, 0.23, 0.10, 0.09.", "The electrons with a U may settle in several states, and this is the lowest that a search found in this cell. The orbitals with a U have less symmetry than the starting structure, and the atoms were free to follow."]}, "run_times": {"relaxation_and_ground_state": ["r²SCAN+U single point (12 atoms, 4×4×4 k-mesh, spin-polarised): 14 s on 4 vCPUs (Intel Xeon 6975P-C).", "r²SCAN+U search for the lowest filling of the orbitals, 3 runs (spin-polarised, light settings): from 8 s (24 atoms, 8 k-points) to 93 s (12 atoms, 16 k-points) on 4 vCPUs, summing to 2.5 min.", "r²SCAN+U single point, 15 runs: from 8 s to 33 s (both of those: 12 atoms, 4×4×4 k-mesh, spin-polarised) on 4 vCPUs, summing to 4.1 min.", "r²SCAN+U relaxation, 7 runs: from 10 s (12 atoms, 4×4×4 k-mesh, 7 steps) to 2.5 min (12 atoms, 4×4×4 k-mesh, spin-polarised, 10 steps) on 4 vCPUs, summing to 6.1 min.", "r²SCAN+U relaxation, 2 runs (24 atoms, spin-polarised, 2 steps): 20 s (150 k-points) and 25 s (160 k-points) on 16 vCPUs (Intel Xeon).", "r²SCAN+U single point with band energies, 2 runs (24 atoms, 150 k-points, spin-polarised): 1.9 min (bands at 20 k-points) and 2.7 min (bands at 78 k-points) on 4 vCPUs (Intel Xeon).", "Together these used 82 vCPU-minutes."]}}